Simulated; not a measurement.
{"fragment": "Ru(tmm)(CO)", "formula": "RuC5H6O", "abbreviations": {"tmm": "trimethylenemethane, C4H6"}, "face": "Ru(0001)", "about": "Part of a network of reactions for the thermal atomic layer deposition of Ru on itself. The slab was cut from the crystal at rev-vdW-DF2's lattice (a = 2.711, c = 4.276 Å), and is 6.4 Å thick, with its lowest 50% of atoms held. In rev-vdW-DF2's tests of this slab with Cl, CO and an adatom, a finer k-mesh than the energies' moved an energy of adsorption by up to 0.01 eV (0.5%), a wider cell (where the site was the same) by 0.01 eV (0.6%), and more held layers by 0.07 eV (3.3%), where the percentages are of those energies' mean size.", "method": "Plane-wave PAW DFT. rev-vdW-DF2 made the structures and vibrations, from starts that learned potentials proposed, and r²SCAN+rVV10, optB88-vdW and RPBE are single points on those structures. optB88-vdW is close kin to rev-vdW-DF2, so their agreement shows little, and RPBE has no dispersion, so it binds large fragments too weakly. A star marks what is adsorbed. Each fragment is alone in its cell on a clean face, where a film that grows is crowded and rough. Energies are electronic, with no zero-point energy unless they say so. The slab is Ru64, with its lowest 32 atoms held, in a cell of 1.02 nm² by 25 Å, with a dipole correction. Its k-mesh is 2×2 shifted for structures and 3×3 shifted for energies, which are extrapolated from a Gaussian smearing of 0.2 eV. Each energy had a search for lower electronic states. rev-vdW-DF2's also tested for a magnet, and the other methods have spin only where it found one. Free molecules and solids were relaxed in rev-vdW-DF2 too, in cells and meshes of their own, and each method has one cutoff for them and the slab. Atoms count as bonded within 1.22 times the sum of their covalent radii plus 0.1 Å, and hollows of different stacking aren't told apart. Wavenumbers are with the slab held still, so by the reduced mass the stretch of a bond to one of its atoms is too low, by up to about half where that atom is much the lighter.", "search": "The learned potential PET-MAD relaxed 64 starts, which were made by docking it at random sites. It then tried 32 changes to the lowest. Another learned potential relaxed 96 more starts. DFT relaxed 6 of the proposed structures. Its state came from none of those searches' starts, but from a second search or a saddle's descent.", "known_errors": ["Against 9 binding energies of H, O and small molecules on Ru, Rh and Ir, derived from measurements, the mean absolute error was 0.33 eV (29% of the mean size) in rev-vdW-DF2, 0.49 (43%) in r²SCAN+rVV10, 0.33 (29%) in optB88-vdW and 0.29 (25%) in RPBE. In rev-vdW-DF2, all of them were too strong. RPBE's error is mostly that of NH₃ and two alkanes, which it binds too weakly or not at all. In rev-vdW-DF2, 7 differences between them of over 0.2 eV (0.61 on average) were 25% off, and 100% had the right sign. So rev-vdW-DF2 missed our pass mark (0.2 eV and 25%, with differences under 50% off and 85% right in sign). Trends between faces are barely tested. No measured case had a halogen, a precursor or a large ligand, or was on Mo or a compound.", "In all 26 whole reactions that were checked against tabulated enthalpies (of metal halides, carbonyls and RuO₄), all four methods put the way from the gaseous precursor to the film too far uphill, by a mean 1.6 to 1.9 eV a molecule (47% to 57% of the mean size). Their spread doesn't show this error, and how it's shared among the steps is unknown.", "A random 75 early fragments were searched again, about three times as hard and from another seed. In rev-vdW-DF2 that found a state over 0.1 eV lower (3% of a mean formation energy) in 6 of them, by at most 0.8 eV. The larger ones among them had had about 50 to 65 starts on PET-MAD, where later ones have 112."], "formation_energy_eV": {"reaction": "Ru(solid) + 5 CH4(g) + H2O(g) → Ru(tmm)(CO)* + 8 H2(g)", "rev-vdW-DF2": 4.25, "r²SCAN+rVV10": 4.57, "optB88-vdW": 4.29, "RPBE": 6.37, "range": "2.12 eV, 44% of their mean size (0.32 eV without RPBE)", "signs": "agree"}, "in_rev-vdW-DF2": {"bonded": "Ru to 3 Ru; C to 3 Ru (×2); C to 1 Ru (×2)", "bonds_to_the_slab_Å": {"Ru1–Ru(s)": [2.38, 2.39, 2.75], "C2–Ru(s)": [2.32, 2.36, 2.53], "C5–Ru(s)": [2.21], "C6–Ru(s)": [2.31, 2.37, 2.52], "C12–Ru(s)": [2.0]}, "own_bonds_Å": {"C2–H3": 1.14, "C2–C5": 1.46, "C5–C6": 1.46, "C6–H7": 1.14, "Ru1–C9": 2.11, "C5–C9": 1.46, "Ru1–C12": 2.05, "C12–O13": 1.19}, "bader_charge_e": -0.74, "bader_charges_e": {"Ru1": 0.29, "C2": -0.27, "C5": -0.06, "C6": -0.27, "C9": -0.2, "C12": 0.66, "O13": -1.1}, "work_function_eV": {"clean": 5.3, "with_it": 4.67}, "d_band_centre_of_the_bonded_atoms_when_clean_eV": -1.46, "largest_move_of_a_slab_atom_Å": 0.13, "wavenumbers_cm-1": "46 89 99 118 170 187 188 217 256 281 383 405 411 444 455 475 577 583 631 658 813 902 942 999 1016 1021 1053 1223 1251 1313 1349 1386 1740 2516 2524 2905 2906 2914 2985", "poses_and_their_eV_above_it_on_the_structures_mesh": [["Ru to 3 Ru; C to 3 Ru (×2); C to 1 Ru (×2)", 0.0], ["Ru to 3 Ru; C to 1 Ru (×3); C to 2 Ru; H to 1 Ru", 0.18], ["Ru to 4 Ru; C to 1 Ru; C to 2 Ru (×2); H to 1 Ru; O to 1 Ru", 0.23], ["Ru to 4 Ru; C to 1 Ru; C to 2 Ru; H to 1 Ru; C to 3 Ru; O to 1 Ru", 0.24], ["Ru to 4 Ru; C to 3 Ru (×2); C to 1 Ru", 0.33], ["Ru to 3 Ru; C to 1 Ru (×2)", 0.64]], "structure_Å": "Ru1 0.00 0.00 1.89; C2 2.51 2.87 1.85; H3 3.49 3.42 2.03; H4 1.69 3.45 2.32; C5 2.57 1.47 2.25; C6 3.76 0.71 1.84; H7 4.73 1.29 2.03; H8 3.85 -0.28 2.32; C9 1.53 0.86 3.06; H10 0.97 1.59 3.68; H11 1.89 0.01 3.67; C12 -1.77 -1.01 2.08; O13 -2.27 -1.29 3.12; Ru(s) -1.79 -1.05 0.08; Ru(s) 1.05 -1.10 0.05; Ru(s) -0.42 1.45 0.05; Ru(s) 0.97 3.72 0.03; Ru(s) 2.34 1.35 0.06; Ru(s) 3.67 3.72 0.03; Ru(s) 3.71 -1.03 0.03; Ru(s) 5.06 1.29 0.03"}, "run_times": ["a search for a fragment's poses with the learned potential PET-MAD (77 atoms): 253 s on 16 vCPUs (AMD EPYC).", "relaxations with a learned potential, and not DFT (77 atoms): 26 s on one shared H100.", "rev-vdW-DF2 relaxation of a slab, 7 runs (64 to 77 atoms): 29 to 202 s each on 16 vCPUs (AMD EPYC).", "rev-vdW-DF2 single point on a slab, with a search for lower electronic states, 3 runs (64 to 77 atoms): 18 to 319 s each on 16 vCPUs (AMD EPYC).", "r²SCAN+rVV10 single point on a slab, with a search for lower electronic states, 2 runs (64 to 77 atoms): 115 to 218 s each on 16 vCPUs (AMD EPYC).", "optB88-vdW single point on a slab, with a search for lower electronic states, 2 runs (64 to 77 atoms): 35 to 90 s each on 16 vCPUs (AMD EPYC).", "RPBE single point on a slab, with a search for lower electronic states, 2 runs (64 to 77 atoms): 31 to 45 s each on 16 vCPUs (AMD EPYC).", "rev-vdW-DF2 force constants of an adsorbate by finite differences in the DFT code, 3 runs (77 atoms): 419 to 498 s each on 16 vCPUs (AMD EPYC)."]}